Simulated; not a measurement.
{"capacitor": "A film of tetragonal (P4mm) PbTiO₃ (001), 17 cation planes thick, ending in TiO₂, at the polar bulk's lattice, between Ag(001) electrodes", "model": "It's a periodic stack at 0 K, which starts as one domain with abrupt, coherent interfaces, though the search may move their outermost anions. One slab of the electrode joins the film's top to the next image's bottom, which shorts the capacitor. The cell's area is 15.0 Å², each plane has 1 of the film's cations, and the electrodes are strained onto it. All but three planes at each face of the film move sideways as one, so in its middle the octahedra can't tilt, nor the film polarise in its plane. Each electrode is centred on the fourfold axis of a simple perovskite's cell, and the stack is held to whatever symmetry it has.", "method": "Plane-wave PAW DFT in VASP 6.6.1 at 520 eV, with 6 irreducible k-points, Gaussian smearing of 0.15 eV and no spin. For each face the learned potential PET-MAD proposed structures, from the registries that keep a simple perovskite's fourfold axis, at one orientation of the electrode. Where it found several low ones, they were ranked by three DFT steps each, in a film of 9 cation planes whose middle was held as in the bulk. The whole stack's atoms and its third cell vector were then relaxed in r²SCAN+rVV10, with PET-MAD proposing the steps. Every other method is a single point on that structure. A barrier is the distance from the Fermi level to the film's band edge, extrapolated to its outermost cations along the straight line of the electrostatic potential at its middle's atoms, whose slope is the field. In a polar (001) fluorite that line is fitted with a tail from each face, which falls to 31% a plane, so its field is the one that the middle would have without the faces' distortions. r²SCAN+rVV10's edges are those of a crystal that repeats the film's middle, on a Γ-centred mesh and without spin–orbit coupling. Each other method's edges are those, moved by its difference from r²SCAN+rVV10 in the bulk. r²SCAN+rVV10, PBEsol, LDA and RPBE, whose gaps are too small, are each self-consistent in the whole stack, as is TASK, whose gap is wider. The values with HSE06's edges keep r²SCAN+rVV10's potential and Fermi level in the stack. HSE06's shift of the bulk's edges is calculated with the PAW file Pb_d, and everything else with Pb_d_GW. The polarisation is the Berry phase of the crystal that repeats the middle, and the displacement field adds the electrons' response to the film's field, by PBEsol's optical permittivity. A layer's offset is null where it lacks a fifth or more of the bulk's anions. A contact is a pair within 1.2 times the sum of its covalent radii, and isn't a bond where anions lie between two metals.", "known_errors": "These ideal interfaces miss our marks against measured ones, which are rough, oxidised and full of defects. Our 52 barriers with HSE06's edges are a mean of 0.6 eV (28%) off, counting three that we couldn't calculate as wholly wrong, and their changes between electrodes 0.47 eV (94%), with 71% of signs right. In GaN the Fermi level always came out too near the valence band, by up to 1.2 eV. In our own tests, HSE06 in the whole stack differed from its edges alone by a mean of 0.15 eV, and by up to 0.7 (25%). An electrode twice as thick moved two stacks' barriers by up to 0.07 eV (3%), and Quantum ESPRESSO matched VASP's PBEsol barriers to a mean of 0.01 eV (under 1%). The barriers' changes on switching also miss our mark. Eight are a mean of 0.7 eV (130%) from measured ones, which is worse than guessing no change. SrRuO₃'s screening length on BaTiO₃ is 2.1 and 3.4 times two measured ones. An electrode twice as thick moved two stacks' changes by 0.05 eV (14 and 10%). Faces of nearly the same energy can have very different barriers, and the search can miss a lower one. Between HfO₂, Hf₀.₅Zr₀.₅O₂ and ZrO₂ on one electrode, beyond the usual shift between those films, 30% of the barriers differed by over 0.25 eV (14% of their mean), and the worst by 2.5 eV, which can reverse the change on switching. So such a difference may come from the face that was found, and not from the film or electrode.", "numerical_checks": "The relaxation took 26 DFT points, and left a largest force of 0.004 eV/Å. A single point with spin ended with moments of up to 0.27 µB, on Ti, and an energy 0.040 eV a cell lower. A finer k-mesh moves PBEsol's barriers by up to 0.086 eV (5.1% of its gap), and the voltage across the film from -1.105 to -1.158 V (by 5%). Spin moves r²SCAN+rVV10's barriers by up to 0.019 eV (0.9% of its gap), and the voltage across the film from -1.202 to -1.179 V (by 2%).", "doubts": ["The electrode is strained by up to 5.0%.", "Some of these results are doubtful; see the notes after them."], "the_film's_bulk": {"lattice": "stress-free", "atoms_in_its_cell": 5, "that_cell's_r²SCAN+rVV10_edges_A": [3.879, 3.879, 4.179], "angles_deg": [90.0, 90.0, 90.0], "gaps_eV": {"r²SCAN+rVV10": 2.04, "PBEsol": 1.7, "LDA": 1.64, "RPBE": 1.78, "TASK": 2.55, "HSE06": 2.94}, "the_polar_phase's_r²SCAN+rVV10_polarisation_across_the_film_uC_per_cm2": 91.8, "its_PBEsol_optical_permittivity": 6.77}, "the_electrodes": {"crystal": "fcc Ag", "face": "Ag(001)", "r²SCAN+rVV10_bulk_a_b_c_A": [4.084, 4.084, 4.084], "principal_strains_to_fit_the_film_percent": [-5.0, -5.0], "atomic_planes": 5, "atoms_in_its_first_plane": {"Ag": 2}}, "on_switching": {"about": "The downward state is the upward one inverted. Each electrode keeps one registry in both polarities, but its bonding can change. The effective screening length is ε₀ times the barrier's change over the displacement field's, and is negative where that bonding outweighs the imperfect screening.", "either_electrode": {"electron_barrier_with_the_polarisation_pointing_away_less_towards_it_eV": {"the_methods_agree_in_sign": "yes", "PBEsol_on_a_finer_k-mesh": 1.16, "r²SCAN+rVV10_with_spin": 1.18}}}, "polarised_upwards": {"outcome": "It stays polar, with 67% of the bulk's polarisation across its middle.", "between_the_outermost_cation_planes_A": 32.03, "barriers_at_the_bottom_and_top_eV": {"HSE06's edges on r²SCAN+rVV10's line-up": {"for_electrons": [1.21, 0.0], "for_holes": [1.63]}, "r²SCAN+rVV10": {"for_electrons": [0.68, -0.52], "for_holes": [1.26, 2.46]}, "PBEsol": {"for_electrons": [0.59, -0.52], "for_holes": [1.01, 2.11]}, "LDA": {"for_electrons": [0.54, -0.51], "for_holes": [0.99, 2.05]}, "RPBE": {"for_electrons": [0.6, -0.51], "for_holes": [1.08, 2.19]}, "TASK": {"for_electrons": [0.8, -0.53], "for_holes": [1.65, 2.98]}, "PBEsol_on_a_finer_k-mesh": {"for_electrons": [0.68, -0.48], "for_holes": [0.92, 2.08]}, "r²SCAN+rVV10_with_spin": {"for_electrons": [0.68, -0.5], "for_holes": [1.26, 2.44]}}, "r²SCAN+rVV10_in_the_middle": {"upward_polarisation_of_its_structure_at_no_field_uC_per_cm2": 61.3, "upward_displacement_field_uC_per_cm2": 59.0, "strain_across_the_film_percent": -3.2}, "r²SCAN+rVV10_cation_planes_from_the_bottom": {"height_A": [0.0, 2.01, 4.01, 6.1, 8.05, 10.15, 12.09, 14.19, 16.14, 18.24, 20.18, 22.28, 24.2, 26.3, 28.15, 30.3, 32.03], "cations'_offset_above_their_layer's_anions_A": [0.28, 0.22, 0.24, 0.27, 0.23, 0.27, 0.23, 0.28, 0.23, 0.28, 0.22, 0.27, 0.2, 0.24, 0.12, 0.22, -0.03], "that_offset_in_the_bulk_A": [0.34, 0.47, 0.34, 0.47, 0.34, 0.47, 0.34, 0.47, 0.34, 0.47, 0.34, 0.47, 0.34, 0.47, 0.34, 0.47, 0.34], "states_at_the_Fermi_level_per_eV_and_cation": [0.027, 0.0035, 0.003, 0.00013, 0.00011, 2.2e-05, 0.00019, 0.00015, 0.0085, 0.0013, 0.17, 0.004, 0.61, 0.0099, 1.4, 0.021, 1.6], "cations'_mean_Bader_charge_e": [2.24, 1.44, 2.31, 1.43, 2.31, 1.44, 2.31, 1.44, 2.31, 1.43, 2.31, 1.43, 2.3, 1.42, 2.27, 1.42, 2.17]}, "r²SCAN+rVV10_interfaces": {"bottom": {"outermost_cations_to_the_electrode's_first_plane_A": 2.57, "that_plane's_buckling_A": 0.0, "outermost_non-metals'_heights_beyond_those_cations_A": {"O": [0.28, 0.28]}, "contacts_from_the_film_to_the_electrode": [{"pair": "O–Ag", "per_nm2": 13.3, "shortest_and_mean_A": [2.28, 2.28]}, {"pair": "Ti–Ag", "per_nm2": 26.6, "shortest_and_mean_A": [3.22, 3.22]}], "Bader_charge_of_the_electrode's_nearer_half_e_per_nm2": 1.99, "outermost_non-metals'_mean_Bader_charges_e": {"O": -1.19}, "search": "PET-MAD relaxed 4 structures, and DFT tried 2. In J/m² over the chosen one, as the mean of both polarities, they had 0.00, 0.25 in r²SCAN+rVV10, roughly, and 0.00, 0.32 on PET-MAD."}, "top": {"outermost_cations_to_the_electrode's_first_plane_A": 2.54, "that_plane's_buckling_A": 0.0, "outermost_non-metals'_heights_beyond_those_cations_A": {"O": [0.03, 0.03]}, "contacts_from_the_film_to_the_electrode": [{"pair": "O–Ag", "per_nm2": 13.3, "shortest_and_mean_A": [2.51, 2.51]}, {"pair": "Ti–Ag", "per_nm2": 26.6, "shortest_and_mean_A": [3.2, 3.2]}], "Bader_charge_of_the_electrode's_nearer_half_e_per_nm2": 0.23, "outermost_non-metals'_mean_Bader_charges_e": {"O": -1.23}, "search": "PET-MAD relaxed 4 structures, and DFT tried 2. In J/m² over the chosen one, as the mean of both polarities, they had 0.00, 0.25 in r²SCAN+rVV10, roughly, and 0.00, 0.32 on PET-MAD."}}, "r²SCAN+rVV10_structure": {"formula": "Ti9O26Pb8Ag10", "cell_A": [[3.879, 0.0, 0.0], [0.0, 3.879, 0.0], [0.0, 0.0, 45.787]], "atoms_x_y_z_A": "Ag 0.00 0.00 -4.72; Ag 1.94 1.94 -4.71; Ag 1.94 0.00 -2.57; Ag 0.00 1.94 -2.57; O 1.94 0.00 -0.28; O 0.00 1.94 -0.28; Ti 1.94 1.94 0.00; O 1.94 1.94 1.79; Pb 0.00 0.00 2.01; O 1.94 0.00 3.77; O 0.00 1.94 3.77; Ti 1.94 1.94 4.01; O 1.94 1.94 5.83; Pb 0.00 0.00 6.10; O 1.94 0.00 7.82; O 0.00 1.94 7.82; Ti 1.94 1.94 8.05; O 1.94 1.94 9.87; Pb 0.00 0.00 10.15; O 1.94 0.00 11.86; O 0.00 1.94 11.86; Ti 1.94 1.94 12.09; O 1.94 1.94 13.92; Pb 0.00 0.00 14.19; O 1.94 0.00 15.91; O 0.00 1.94 15.91; Ti 1.94 1.94 16.14; O 1.94 1.94 17.96; Pb 0.00 0.00 18.24; O 1.94 0.00 19.96; O 0.00 1.94 19.96; Ti 1.94 1.94 20.18; O 1.94 1.94 22.01; Pb 0.00 0.00 22.28; O 1.94 0.00 24.00; O 0.00 1.94 24.00; Ti 1.94 1.94 24.20; O 1.94 1.94 26.06; Pb 0.00 0.00 26.30; O 1.94 0.00 28.04; O 0.00 1.94 28.04; Ti 1.94 1.94 28.15; O 1.94 1.94 30.09; Pb 0.00 0.00 30.30; Ti 1.94 1.94 32.03; O 1.94 0.00 32.05; O 0.00 1.94 32.05; Ag 1.94 0.00 34.57; Ag 0.00 1.94 34.57; Ag 1.94 1.94 36.69; Ag 0.00 0.00 36.72; Ag 1.94 0.00 38.88; Ag 0.00 1.94 38.88"}}, "notes_on_the_results": {"doubts": ["In this stack, in r²SCAN+rVV10 a band edge at a face is past the Fermi level, so carriers have spilled into the film. "]}, "run_times": ["r²SCAN+rVV10 relaxation of the film's bulk crystal in VASP (5 atoms): 538 s on 32 vCPUs (AMD EPYC).", "r²SCAN+rVV10, PBEsol, LDA, RPBE, TASK band edges of the film's bulk crystal in VASP (5 atoms): 48 s on 32 vCPUs (AMD EPYC).", "r²SCAN+rVV10, HSE06 band edges of the film's bulk crystal in VASP (5 atoms): 689 s on 32 vCPUs (AMD EPYC).", "r²SCAN+rVV10 Berry phases and PBEsol optical permittivity of the film's bulk crystal in VASP (5 atoms): 880 s on 32 vCPUs (AMD EPYC).", "r²SCAN+rVV10 relaxation of an electrode's bulk crystal in VASP (4 atoms): 285 s on 16 vCPUs (AMD EPYC).", "search for an interface's structure with the learned potential PET-MAD, 2 runs (28 atoms): 30 to 36 s each on 8 vCPUs (AMD EPYC, Intel Xeon).", "first relaxation of a capacitor with the learned potential PET-MAD, 3 runs (33 to 53 atoms): 11 to 17 s each on 8 vCPUs (AMD EPYC).", "r²SCAN+rVV10 relaxation of a capacitor in VASP, with steps from PET-MAD, 6 runs (33 to 53 atoms): 486 to 3,070 s each on 32 vCPUs (AMD EPYC, Intel Xeon).", "r²SCAN+rVV10 single point of a capacitor in VASP, with Bader charges by critic2, 3 runs (53 atoms): 331 to 462 s each on 32 vCPUs (AMD EPYC, Intel Xeon).", "PBEsol, LDA, RPBE single points of a capacitor in VASP (53 atoms): 254 s on 32 vCPUs (AMD EPYC).", "PBEsol single point of a capacitor in VASP (53 atoms): 323 s on 32 vCPUs (Intel Xeon).", "r²SCAN+rVV10 single point of a capacitor with spin in VASP (53 atoms): 1,115 s on 32 vCPUs (AMD EPYC).", "TASK single point of a capacitor in VASP (53 atoms): 334 s on 32 vCPUs (AMD EPYC).", "r²SCAN+rVV10 band edges and Berry phase of a crystal that repeats the film's middle in VASP (5 atoms): 94 s on 32 vCPUs (Intel Xeon)."]}